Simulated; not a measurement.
{"material": "amorphous SiO₂/largely crystalline HfO₂ with an oxide layer of 75% Ta and 25% Pm", "family": "dipole layers between amorphous silica and largely crystalline hafnia", "design": {"dopant": "Pm", "codopant": "Ta", "share": 75}, "added_cations_1e14_per_cm2": {"Pm": 1.81, "Ta": 5.44}, "method": "Learned potentials made this structure. NEP89 quenched the two films, and PET-MAD relaxed them, and then, with every mass set to 25 u, melted the middle of the stack at 5000 K, held it at 3200 K for 4.5 ps, cooled it to 1400 K in 9 ps and then to 100 K, and relaxed it. r²SCAN in our DFT code at 500 eV (PAW, Γ point, dipole correction) then relaxed it for up to 12 steps, towards 0.12 eV/Å. Atoms tagged 0 stayed where the potentials put them, and those tagged 2 moved as one body. The undoped stacks' and crystalline oxides' values were calculated beforehand in our DFT code, with the same PAW files. A threshold shift is the vacuum step of a blank, which is the same stack with a layer of HfO₂, less this stack's. The learned potential is poor for open 4f shells, so it melted La in place of Pm, and only the DFT relaxation tells the two apart. There Pm is trivalent, with its 4f electrons held in the core, so their levels are left out of the gap.", "check_against_measurements": "This method missed its check: for six elements, differences between mean shifts were 0.32 V off, where 0.25 was allowed and predicting no change gives 0.44. That supports a large change's direction, and not its size. The other quantities are unchecked. No measured shift was compared for Pm.", "limits": "There is no silicon channel, gate metal or fixed charge, and the layer was put at the interface by hand. The potentials have no explicit long-range electrostatics. PET-MAD's energies favour large dipoles more than r²SCAN's do, so it probably exaggerates differences between layers. The slab's free faces can set its gap. The melt's height is fixed by an assumed volume for each oxide, which the added thickness mostly repeats.", "note": "This is one small glass. Its step scatters from glass to glass by 0.6 to 1.2 V, depending on the layer, so only the mean of many is a prediction. A state's shares are as our DFT code divides it among the atoms, and another division would give other shares.", "caution": "Some of these results are doubtful; see the notes after them.", "zero_of_the_shifts": "The blank only adds HfO₂ to HfO₂, which should shift nothing, yet its vacuum step lies 0.26 ± 0.05 V from that of the stack with no layer, for an unknown cause. So the zero of these shifts is unsure by about that much, and those from the blank were mostly more negative than the measured ones. This layer's mean shift is negative from the blank and positive from the stack with no layer, so the calculation doesn't show which way it moves a threshold.", "threshold_shift_of_all_cells_V": {"mean": -0.23, "standard_error": 0.068, "cells": 128, "mean_from_the_stack_with_no_layer": 0.035}, "r2SCAN": {"vacuum_step_hafnia_less_silica_eV": -0.852, "slab_gap_eV": 3.635, "highest_filled_state_shares": {"O": 0.95, "Si": 0.0, "Hf": 0.05, "Ta": 0.0, "Pm": 0.0}, "lowest_empty_state_shares": {"O": 0.36, "Si": 0.0, "Hf": 0.05, "Ta": 0.56, "Pm": 0.03}, "threshold_shift_V": -0.793, "largest_force_left_eV_per_angstrom": 0.11, "dopants": {"Pm": {"effective_coordination_number": 5.13, "oxygen_bond_angstrom": 2.365, "share_of_its_oxygens_on_Si": 0.0, "share_of_its_oxygens_on_Hf": 0.67}, "Ta": {"effective_coordination_number": 4.79, "oxygen_bond_angstrom": 1.937, "share_of_its_oxygens_on_Si": 0.0, "share_of_its_oxygens_on_Hf": 0.76}}, "Si_O_Si_bridges": 48, "oxygens_on_one_Si": 1, "O_O_bonds": 0}, "structure_from_the_learned_potentials": {"cell_angstrom": [10.5, 10.5, 30.0], "elements": "O Si Si O O Si Si O O Si O O Si O O O O O Si O O O O O O O O O Si O O Si O O O Si Si O O O Si O O O Si O O Si O O Si Si Si O Si O O O O Si O O Si Si Si O Si Si O O O O O O Hf O Hf Hf O O O O Hf Hf O Hf O O O O O O Hf Hf O O Hf Hf O O Hf O O Hf Hf O O O O Hf Hf O O Hf O O Hf O O O O O Hf O O Hf O Hf O Hf O O O O Hf O O O Hf O O O O Hf O O Ta O O Pm O O Ta O O O O Ta O O O Ta O O Ta O O O Pm Ta", "tags": "01110100000101101000111101010101000000001111011110100011100101011101100111221122212122111222121122112212222111121121112212121211122222121122112111111111111111111111111111", "positions_angstrom": [[0.079, 10.281, 7.818], [7.295, 2.66, 11.438], [6.869, 5.581, 10.955], [1.286, 3.548, 9.937], [1.404, 2.57, 7.614], [6.995, 3.387, 9.199], [5.028, 10.358, 7.182], [2.867, 2.865, 5.504], [10.083, 4.404, 7.838], [9.795, 4.608, 6.226], [2.537, 8.238, 8.586], [6.15, 2.396, 10.21], [1.362, 2.436, 5.992], [8.917, 8.629, 11.96], [4.52, 0.403, 11.258], [9.0, 10.304, 5.659], [7.83, 6.846, 10.574], [5.268, 10.115, 8.761], [1.043, 3.939, 8.414], [8.203, 4.44, 5.875], [8.65, 9.144, 9.351], [5.612, 6.302, 11.681], [0.549, 2.383, 12.067], [0.627, 8.948, 10.321], [4.459, 1.349, 6.878], [0.107, 10.407, 12.448], [0.972, 0.906, 5.602], [4.434, 8.308, 10.383], [0.024, 10.211, 6.18], [1.509, 4.854, 12.127], [4.045, 9.175, 6.649], [4.382, 1.696, 12.274], [6.815, 3.069, 7.658], [0.403, 8.743, 5.659], [2.076, 5.134, 8.019], [9.358, 0.05, 8.87], [3.682, 5.298, 8.241], [0.218, 3.483, 5.466], [10.279, 6.094, 5.776], [7.656, 1.917, 5.539], [4.274, 6.801, 10.916], [1.181, 6.52, 10.231], [6.527, 4.927, 9.51], [3.217, 2.742, 11.686], [0.621, 7.326, 6.399], [3.911, 5.651, 9.818], [3.82, 1.196, 13.708], [5.182, 9.743, 10.335], [6.644, 9.361, 10.946], [2.228, 7.192, 6.188], [0.032, 8.894, 11.846], [4.264, 2.882, 6.35], [7.805, 0.562, 6.404], [8.265, 0.832, 7.949], [9.964, 1.253, 11.699], [5.957, 2.293, 12.62], [8.334, 3.2, 10.109], [6.435, 10.212, 6.4], [4.238, 3.925, 7.607], [1.591, 6.425, 11.804], [4.31, 6.599, 7.487], [3.114, 6.891, 12.017], [3.308, 7.849, 7.197], [1.703, 3.362, 11.481], [1.121, 7.807, 9.249], [9.884, 0.898, 10.119], [7.058, 3.302, 6.087], [7.955, 8.472, 10.65], [10.174, 8.225, 16.008], [5.545, 3.432, 5.47], [0.199, 7.421, 7.984], [8.438, 1.675, 12.148], [4.714, 0.285, 16.665], [7.518, 7.375, 17.101], [4.204, 3.766, 23.009], [0.322, 3.768, 24.483], [3.204, 0.721, 15.534], [3.2, 7.616, 19.354], [5.619, 5.52, 22.526], [3.089, 5.515, 22.721], [2.764, 0.264, 24.531], [7.543, 9.244, 19.042], [6.867, 2.014, 24.109], [0.227, 5.402, 20.379], [8.341, 5.516, 22.721], [6.868, 9.014, 24.109], [1.13, 4.934, 16.685], [4.496, 0.37, 20.82], [2.494, 6.307, 14.558], [8.013, 7.264, 24.533], [5.572, 3.768, 24.481], [5.616, 2.018, 22.524], [5.86, 6.108, 17.075], [1.618, 9.013, 24.11], [2.785, 9.242, 15.087], [9.602, 3.759, 20.857], [1.618, 5.514, 24.111], [4.205, 7.266, 23.01], [7.7, 10.215, 16.104], [4.493, 6.166, 18.703], [1.618, 2.015, 24.109], [0.322, 0.268, 24.482], [5.078, 7.717, 15.959], [9.455, 3.765, 23.009], [9.454, 7.267, 23.009], [0.322, 7.27, 24.485], [0.367, 2.019, 22.525], [6.939, 5.598, 18.776], [2.154, 9.512, 19.598], [8.182, 7.376, 19.116], [5.621, 5.661, 20.351], [3.09, 9.014, 22.721], [1.511, 7.092, 20.297], [1.512, 2.901, 18.07], [8.014, 0.264, 24.532], [9.528, 7.273, 20.84], [6.597, 3.731, 14.291], [6.674, 5.423, 15.316], [2.763, 7.262, 24.534], [3.09, 2.017, 22.72], [9.718, 0.111, 20.816], [8.34, 9.016, 22.721], [6.116, 9.379, 20.42], [2.764, 3.764, 24.534], [1.999, 0.468, 17.199], [9.454, 0.266, 23.008], [6.79, 7.371, 20.611], [8.869, 1.908, 20.107], [9.792, 5.962, 18.534], [4.203, 0.266, 23.008], [5.572, 0.27, 24.482], [0.369, 5.52, 22.526], [8.34, 2.017, 22.719], [5.571, 7.269, 24.484], [3.52, 0.322, 18.699], [0.368, 9.019, 22.525], [4.666, 9.031, 18.972], [2.97, 2.122, 19.138], [6.869, 5.514, 24.11], [5.619, 9.018, 22.526], [4.26, 7.149, 20.962], [7.151, 3.144, 20.139], [8.014, 3.764, 24.533], [0.374, 8.923, 20.398], [2.872, 2.755, 16.202], [6.479, 2.416, 15.815], [10.237, 3.977, 15.341], [7.073, 0.704, 20.74], [4.49, 4.004, 14.141], [8.119, 7.706, 15.094], [10.442, 2.508, 16.442], [9.571, 5.838, 15.712], [5.648, 2.114, 20.45], [8.653, 3.596, 14.401], [3.985, 5.423, 16.4], [5.487, 1.383, 18.651], [0.034, 1.837, 18.924], [6.644, 0.979, 16.992], [2.158, 7.429, 17.33], [10.136, 8.474, 18.543], [1.264, 3.82, 14.321], [0.237, 6.717, 17.066], [8.092, 1.436, 18.136], [4.683, 3.797, 20.836], [3.022, 4.388, 15.162], [0.683, 7.577, 12.58], [7.226, 4.35, 12.057], [1.49, 4.42, 19.324], [9.96, 0.058, 17.284], [3.235, 7.559, 15.704]]}, "structure_after_r2SCAN": {"cell_angstrom": [10.5, 10.5, 30.0], "elements": "O Si Si O O Si Si O O Si O O Si O O O O O Si O O O O O O O O O Si O O Si O O O Si Si O O O Si O O O Si O O Si O O Si Si Si O Si O O O O Si O O Si Si Si O Si Si O O O O O O Hf O Hf Hf O O O O Hf Hf O Hf O O O O O O Hf Hf O O Hf Hf O O Hf O O Hf Hf O O O O Hf Hf O O Hf O O Hf O O O O O Hf O O Hf O Hf O Hf O O O O Hf O O O Hf O O O O Hf O O Ta O O Pm O O Ta O O O O Ta O O O Ta O O Ta O O O Pm Ta", "tags": "01110100000101101000111101010101000000001111011110100011100101011101100111221122212122111222121122112212222111121121112212121211122222121122112111111111111111111111111111", "positions_angstrom": [[0.079, 10.281, 7.818], [7.282, 2.633, 11.43], [6.87, 5.551, 10.96], [1.27, 3.541, 9.932], [1.404, 2.57, 7.614], [6.999, 3.371, 9.2], [5.028, 10.358, 7.182], [2.867, 2.865, 5.504], [10.083, 4.404, 7.838], [9.795, 4.608, 6.226], [2.537, 8.238, 8.586], [6.148, 2.37, 10.188], [1.362, 2.436, 5.992], [8.93, 8.622, 11.948], [4.506, 0.355, 11.246], [9.0, 10.304, 5.659], [7.826, 6.831, 10.602], [5.268, 10.115, 8.761], [1.043, 3.939, 8.414], [8.203, 4.44, 5.875], [8.649, 9.138, 9.345], [5.603, 6.26, 11.677], [0.532, 2.382, 12.052], [0.629, 8.946, 10.317], [4.459, 1.349, 6.878], [0.096, 10.402, 12.452], [0.972, 0.906, 5.602], [4.482, 8.263, 10.33], [0.024, 10.211, 6.18], [1.566, 4.845, 12.107], [4.045, 9.175, 6.649], [4.357, 1.652, 12.255], [6.815, 3.069, 7.658], [0.403, 8.743, 5.659], [2.076, 5.134, 8.019], [9.358, 0.05, 8.87], [3.682, 5.298, 8.241], [0.218, 3.483, 5.466], [10.279, 6.094, 5.776], [7.656, 1.917, 5.539], [4.283, 6.778, 10.902], [1.188, 6.514, 10.231], [6.539, 4.916, 9.503], [3.201, 2.694, 11.649], [0.621, 7.326, 6.399], [3.909, 5.622, 9.818], [3.786, 1.138, 13.674], [5.192, 9.716, 10.324], [6.653, 9.348, 10.956], [2.228, 7.192, 6.188], [0.042, 8.887, 11.846], [4.264, 2.882, 6.35], [7.805, 0.562, 6.404], [8.265, 0.832, 7.949], [9.955, 1.246, 11.696], [5.932, 2.239, 12.594], [8.333, 3.175, 10.106], [6.435, 10.212, 6.4], [4.238, 3.925, 7.607], [1.608, 6.422, 11.806], [4.31, 6.599, 7.487], [3.123, 6.927, 11.992], [3.308, 7.849, 7.197], [1.702, 3.348, 11.469], [1.124, 7.801, 9.252], [9.886, 0.89, 10.118], [7.058, 3.302, 6.087], [7.961, 8.458, 10.648], [10.118, 8.318, 15.954], [5.545, 3.432, 5.47], [0.199, 7.421, 7.984], [8.42, 1.64, 12.14], [4.634, 0.193, 16.602], [7.441, 7.298, 17.077], [4.114, 3.689, 22.943], [0.232, 3.692, 24.418], [3.129, 0.63, 15.482], [3.112, 7.518, 19.283], [5.529, 5.444, 22.46], [3.0, 5.439, 22.655], [2.674, 0.188, 24.466], [7.389, 9.182, 18.948], [6.777, 1.938, 24.044], [0.125, 5.334, 20.308], [8.251, 5.44, 22.656], [6.778, 8.938, 24.044], [1.033, 4.944, 16.637], [4.392, 0.287, 20.742], [2.43, 6.239, 14.467], [7.923, 7.188, 24.468], [5.483, 3.692, 24.416], [5.527, 1.942, 22.458], [5.8, 6.05, 17.026], [1.529, 8.937, 24.045], [2.75, 9.162, 14.998], [9.507, 3.682, 20.782], [1.528, 5.438, 24.046], [4.115, 7.189, 22.945], [7.686, 10.062, 16.023], [4.398, 6.07, 18.64], [1.528, 1.938, 24.044], [0.232, 0.192, 24.417], [5.03, 7.657, 15.909], [9.366, 3.689, 22.944], [9.364, 7.191, 22.944], [0.232, 7.194, 24.42], [0.278, 1.943, 22.46], [6.865, 5.534, 18.749], [2.064, 9.434, 19.532], [8.08, 7.332, 19.073], [5.524, 5.59, 20.29], [3.001, 8.938, 22.656], [1.411, 7.013, 20.211], [1.447, 2.813, 18.015], [7.924, 0.188, 24.466], [9.434, 7.213, 20.771], [6.563, 3.608, 14.316], [6.576, 5.261, 15.345], [2.673, 7.186, 24.468], [3.0, 1.941, 22.655], [9.63, 0.023, 20.757], [8.25, 8.94, 22.656], [6.005, 9.298, 20.36], [2.674, 3.688, 24.469], [1.883, 0.384, 17.112], [9.364, 0.19, 22.942], [6.692, 7.314, 20.562], [8.819, 1.812, 20.048], [9.717, 5.949, 18.459], [4.113, 0.19, 22.943], [5.482, 0.193, 24.416], [0.279, 5.444, 22.461], [8.25, 1.94, 22.654], [5.482, 7.192, 24.419], [3.433, 0.217, 18.645], [0.279, 8.942, 22.46], [4.563, 8.934, 18.894], [2.947, 2.052, 19.02], [6.779, 5.438, 24.045], [5.529, 8.942, 22.461], [4.159, 7.079, 20.893], [7.087, 3.018, 20.0], [7.924, 3.688, 24.468], [0.296, 8.855, 20.344], [2.791, 2.697, 16.147], [6.453, 2.242, 15.79], [10.182, 3.989, 15.331], [6.988, 0.604, 20.724], [4.433, 3.916, 14.103], [8.074, 7.874, 15.148], [10.372, 2.487, 16.408], [9.516, 5.906, 15.617], [5.594, 2.013, 20.395], [8.605, 3.565, 14.385], [3.894, 5.399, 16.326], [5.458, 1.216, 18.599], [-0.009, 1.712, 18.87], [6.602, 0.804, 16.965], [2.074, 7.4, 17.235], [10.024, 8.479, 18.476], [1.18, 3.785, 14.282], [0.138, 6.743, 17.002], [8.068, 1.287, 18.067], [4.636, 3.712, 20.763], [2.961, 4.324, 15.103], [0.692, 7.573, 12.571], [7.207, 4.307, 12.044], [1.376, 4.321, 19.269], [9.938, 0.034, 17.22], [3.189, 7.474, 15.626]]}, "notes_on_the_results": {"known_limit": "Where our DFT code holds a lanthanide's 4f shell in the core, it uses pslibrary's PAW files with an added f projector. That projector was set by agreement with VASP, so a repeat in VASP isn't wholly independent. "}, "run_times": ["melt and quench of 2 cells with the learned potential PET-MAD, 64 runs (170 atoms): 2,063 to 6,745 s each on 4 vCPUs (AMD EPYC, Intel Xeon).", "r²SCAN relaxation in our DFT code, 128 runs (170 atoms): 132 to 729 s each on 16 vCPUs (AMD EPYC, Intel Xeon).", "HSE06 single point in our DFT code, 4 runs (170 atoms): 686 to 1,830 s each on 16 vCPUs (AMD EPYC, Intel Xeon)."]}